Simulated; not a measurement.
{"formula": "CsTl4Cl5", "space_group": "Immm", "property": "band gap", "method": {"name": "HSE06, without phonons or spin–orbit coupling, but for the values that name the coupling", "program": "dft", "known_error": "In our tests on ten halides of Tl or Pb, HSE06 without spin–orbit coupling missed the measured gap by 0.3 eV on average, either way."}, "notes": ["HSE06's band edges were sought on its k-mesh, at points where the ground state's bands lie at or near their edges, and where its own levels pointed to a narrower gap. So a place that symmetry doesn't fix is usually taken from those bands, and is only rough.", "The change that spin–orbit coupling makes to the gap is from HSE06 made self-consistent with it.", "In our tests on five halides of Tl or Pb, HSE06's gap with the coupling was 0.4 to 1.0 eV narrower than the measured one.", "Coordinates of k are in the reciprocal axes of the conventional cell."], "structure": {"cell": {"a": 4.563, "b": 6.488, "c": 22.883}, "sites": [["Cs", "2a", 0, 0, 0], ["Tl", "4i", 0, 0, 0.2056], ["Tl", "4i", 0, 0, 0.3988], ["Cl", "2d", 0.5, 0, 0.5], ["Cl", "4j", 0.5, 0, 0.1114], ["Cl", "4j", 0.5, 0, 0.305]], "relaxed_in": "r²SCAN+rVV10", "starting_structure": "a calculated one from the Alexandria database"}, "values": {"band_gap_eV": 3.54, "gap_type": "indirect", "valence_top_at": "zone-boundary point k = (0.5, 0.5, 0.5)", "conduction_bottom_at": "near k = (0, 0.43, 0.95)", "least_direct_gap_eV": 3.59, "least_direct_gap_at": "near k = (0, 0.53, 0)", "band_gap_with_spin_orbit_eV": 3.3, "least_direct_gap_with_spin_orbit_eV": 3.36}, "ground_state": {"method": "r²SCAN+rVV10", "program": "dft", "energy_above_hull_meV_per_atom": 46, "band_gap_eV": 3.0, "band_gap_with_spin_orbit_eV": 2.76, "magnetic_order": "none"}, "run_times": {"this_property": ["HSE06 single point with band energies, 2 runs (10 atoms): 7 s (15 k-points, bands at 3 k-points) and 43 s (25 k-points, bands at 8 k-points) on 16 vCPUs (Intel Xeon).", "HSE06+SOC single point with band energies (10 atoms, 15 k-points, bands at 3 k-points): 60 s on 16 vCPUs (Intel Xeon).", "Together these used 29 vCPU-minutes."]}}